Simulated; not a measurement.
{"formula": "K3InF4", "space_group": "Pmn2_1", "property": "band gap", "method": {"name": "HSE06, without phonons or spin–orbit coupling, but for the values that name the coupling", "program": "dft"}, "notes": ["HSE06's band edges were sought on its k-mesh, at points where the ground state's bands lie at or near their edges, and where its own levels pointed to a narrower gap. So a place that symmetry doesn't fix is usually taken from those bands, and is only rough.", "Coordinates of k are in the reciprocal axes of the conventional cell."], "values": {"band_gap_eV": 4.17, "gap_type": "indirect", "valence_top_at": "zone-boundary point k = (0.5, 0.5, 0.5)", "conduction_bottom_at": "zone-boundary point k = (0, 0.5, 0)", "least_direct_gap_eV": 4.47, "least_direct_gap_at": "near k = (0, 0.5, 0.47)", "band_gap_with_spin_orbit_eV": 4.15}, "structure": {"cell": {"a": 10.377, "b": 5.406, "c": 5.565}, "sites": [["K", "2a", 0, 0.2343, 0], ["K", "4b", 0.2514, 0.2558, 0.4908], ["In", "2a", 0, 0.7373, 0.526], ["F", "2a", 0, 0.1435, 0.4748], ["F", "2a", 0, 0.7238, 0.1355], ["F", "4b", 0.2495, 0.2386, 0.9745]], "relaxed_in": "r²SCAN", "starting_structure": "a calculated one from the Alexandria database"}, "ground_state": {"method": "r²SCAN", "program": "dft", "energy_above_hull_meV_per_atom": 71, "band_gap_eV": 3.61, "magnetic_order": "none"}, "notes_on_the_results": {"notes": ["The gap with spin–orbit coupling is HSE06's, less the 0.02 eV that the coupling takes from the gap in r²SCAN on this structure."], "on_the_method": {"known_error": "In our tests on ten ionic halides to which it gave 4 to 6 eV, HSE06 was 1.1 to 2.6 eV narrower than the measured band gap."}}, "run_times": {"this_property": ["HSE06 single point with band energies (16 atoms, 18 k-points, bands at 7 k-points): 10 s on 16 vCPUs (AMD EPYC).", "r²SCAN+SOC single point with band energies (16 atoms, 36 k-points, with a search for the band edges over many further k-points): 70 s on 16 vCPUs (Intel Xeon).", "Together these used 21 vCPU-minutes.", "Of these, the runs added for a study of the band edges with spin–orbit coupling (methods run: r²SCAN+SOC) used 19 vCPU-minutes.", "A calculation may also rest on runs that weren't added for it."]}}